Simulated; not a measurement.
{"formula": "AuGaAl", "space_group": "P4_2/mmc", "property": "electric field gradients and quadrupole couplings", "method": {"name": "r²SCAN", "program": "dft", "known_error": "These runs use's own PAW data, which differ from the ground state's."}, "notes": ["The gradients are for atoms at rest. Vzz is the tensor's principal value of largest size. A coupling is the size of eQVzz/h, for the isotope's tabulated quadrupole moment Q (Stone, IAEA, INDC(NDS)-0833, 2021).", "Spin–orbit coupling is left out, which can move the gradients at and beside Au. In our tests it moved some heavy elements' by next to nothing, and Bi's in Bi₂Se₃ by over half."], "caution": "Some of these results are doubtful; see the notes after them.", "values": {"sites": {"Au": {"Vzz_1e21_V_per_m2": -3.76, "asymmetry": 0.77, "Vzz_axis": "at right angles to c", "isotope": "197Au", "quadrupole_coupling_size_MHz": 49.7, "highest_NQR_line_MHz": 27.2}, "Ga": {"Vzz_1e21_V_per_m2": 2.16, "asymmetry": 0.0, "isotope": "69Ga", "quadrupole_coupling_size_MHz": 8.92, "highest_NQR_line_MHz": 4.46}, "Al": {"Vzz_1e21_V_per_m2": -0.7, "asymmetry": 0.0, "isotope": "27Al", "quadrupole_coupling_size_MHz": 2.48, "highest_NQR_line_MHz": 0.743}}}, "structure": {"cell": {"a": 4.251, "c": 6.071}, "sites": [["Au", "2c", 0, 0.5, 0], ["Ga", "2e", 0, 0, 0.25], ["Al", "2f", 0.5, 0.5, 0.25]], "relaxed_in": "r²SCAN", "starting_structure": "a calculated one from the Open Quantum Materials Database"}, "ground_state": {"method": "r²SCAN", "program": "dft", "energy_above_hull_meV_per_atom": 16, "magnetic_order": "none"}, "notes_on_the_results": {"notes": ["At Au, a coarser mesh of k-points changes the gradient by 10%.", "By Löwdin's projections in the DFT code, Au's d orbitals hold 9.49 electrons, and dxy + dx²−y² − (dxz + dyz)/2 − dz² is −0.01, with z along the axis of Vzz. These counts move charge from anions to cations, so they compare only between sites with like neighbours, and to about 0.03 electron. A positive imbalance makes Vzz more positive, but uneven p orbitals, which aren't counted, often outweigh it.", "The gradient at Au is less sure than the known error says. Those of linear gold(I) were 11 to 38% too small, and those of square-planar gold(III) up to 1.9 mm/s off, most of all where the measured one is near zero.", "At Ga and Al, a coarser mesh of k-points may change the gradient by up to a quarter, or by 0.04 × 10²¹ V/m² where it is small.", "The remaining notes are on the crystal's structure and ground state.", "The crystal lies 16 meV per atom above another structure of this formula, one from OQMD in space group P4/nmm."]}, "run_times": {"this_property": ["r²SCAN single point with electric field gradients (6 atoms, 3,528 k-points): 70 s on 4 vCPUs (Intel Xeon).", "r²SCAN single point with electric field gradients on a coarser k-mesh as a check (6 atoms, 1,694 k-points): 14 s on 4 vCPUs (Intel Xeon).", "r²SCAN single point (6 atoms, 810 k-points): 14 s on 4 vCPUs (Intel Xeon).", "Together these used 6.5 vCPU-minutes."]}}